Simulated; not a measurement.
{"material": "amorphous SiO₂/largely crystalline HfO₂ with an oxide layer of 50% La and 50% Nb", "family": "dipole layers between amorphous silica and largely crystalline hafnia", "design": {"dopant": "La", "codopant": "Nb", "share": 50}, "added_cations_1e14_per_cm2": {"La": 3.63, "Nb": 3.63}, "method": "Learned potentials made this structure. NEP89 quenched the two films, and PET-MAD relaxed them, and then, with every mass set to 25 u, melted the middle of the stack at 5000 K, held it at 3200 K for 4.5 ps, cooled it to 1400 K in 9 ps and then to 100 K, and relaxed it. r²SCAN at 500 eV (PAW, Γ point, dipole correction) then relaxed it for up to 12 steps, towards 0.12 eV/Å. Atoms tagged 0 stayed where the potentials put them, and those tagged 2 moved as one body. The undoped stacks' and crystalline oxides' values were calculated beforehand in the DFT code, with the same PAW files. A threshold shift is the vacuum step of a blank, which is the same stack with a layer of HfO₂, less this stack's.", "check_against_measurements": "This method missed its check: for six elements, differences between mean shifts were 0.32 V off, where 0.25 was allowed and predicting no change gives 0.44. That supports a large change's direction, and not its size. The other quantities are unchecked. No measured shift was compared for Nb.", "limits": "There is no silicon channel, gate metal or fixed charge, and the layer was put at the interface by hand. The potentials have no explicit long-range electrostatics. PET-MAD's energies favour large dipoles more than r²SCAN's do, so it probably exaggerates differences between layers. The slab's free faces can set its gap. The melt's height is fixed by an assumed volume for each oxide, which the added thickness mostly repeats.", "note": "This is one small glass. Its step scatters from glass to glass by 0.6 to 1.2 V, depending on the layer, so only the mean of many is a prediction. A state's shares are as the DFT code divides it among the atoms, and another division would give other shares.", "zero_of_the_shifts": "The blank only adds HfO₂ to HfO₂, which should shift nothing, yet its vacuum step lies 0.26 ± 0.05 V from that of the stack with no layer, for an unknown cause. So the zero of these shifts is unsure by about that much, and those from the blank were mostly more negative than the measured ones.", "threshold_shift_of_all_cells_V": {"mean": -0.347, "standard_error": 0.067, "cells": 127, "mean_from_the_stack_with_no_layer": -0.077}, "r2SCAN": {"vacuum_step_hafnia_less_silica_eV": -0.884, "slab_gap_eV": 3.32, "highest_filled_state_shares": {"O": 0.95, "Si": 0.0, "Hf": 0.04, "Nb": 0.0, "La": 0.0}, "lowest_empty_state_shares": {"O": 0.33, "Si": 0.01, "Hf": 0.08, "Nb": 0.58, "La": 0.01}, "threshold_shift_V": -0.544, "largest_force_left_eV_per_angstrom": 0.19, "dopants": {"La": {"effective_coordination_number": 5.7, "oxygen_bond_angstrom": 2.466, "share_of_its_oxygens_on_Si": 0.55, "share_of_its_oxygens_on_Hf": 0.35}, "Nb": {"effective_coordination_number": 4.47, "oxygen_bond_angstrom": 1.905, "share_of_its_oxygens_on_Si": 0.06, "share_of_its_oxygens_on_Hf": 0.62}}, "Si_O_Si_bridges": 43, "oxygens_on_one_Si": 10, "O_O_bonds": 0}, "structure_from_the_learned_potentials": {"cell_angstrom": [10.5, 10.5, 30.0], "elements": "O Si Si Si O O O Si O O O Si Si O Si O Si Si Si O Si O O Si O O O Si Si O O O O O Si O O Si O O Si O O O O Si O O Si O O O O Si O Si O O O Si Si O O Si O O O O O O O O O O O O O O O Hf O O O Hf O O O Hf O O Hf O Hf O O O O Hf O O O Hf O O Hf O O Hf Hf Hf O O O Hf O Hf O O O O O Hf Hf Hf Hf O O O Hf Hf O O Hf O O O Hf Hf Hf O Hf O O O O O Nb La O O O O Nb O O O O Nb O O O O O Nb La La O La", "tags": "001111000001101110010001101001100011101001111100110101001111100011011110122121111112121212212111211222211221211221212212121221111222122211212221111111111111111111111111", "positions_angstrom": [[3.377, 3.662, 6.075], [4.443, 4.417, 7.059], [7.313, 6.79, 9.179], [4.893, 5.082, 12.615], [8.502, 6.738, 12.993], [0.567, 5.244, 11.878], [4.053, 10.207, 8.523], [3.452, 9.07, 7.52], [10.32, 10.194, 5.888], [0.429, 7.787, 7.171], [9.6, 4.135, 7.386], [3.688, 7.977, 12.25], [4.239, 10.113, 10.178], [0.727, 4.237, 5.431], [9.028, 7.489, 14.342], [2.89, 0.258, 10.81], [8.709, 1.867, 13.275], [1.226, 7.245, 8.52], [0.24, 4.218, 8.505], [4.587, 6.684, 12.61], [5.361, 7.169, 7.003], [0.87, 9.965, 8.343], [9.397, 2.346, 5.397], [8.752, 9.136, 10.478], [0.663, 1.266, 10.267], [4.699, 8.564, 6.616], [7.361, 9.333, 11.294], [9.644, 3.925, 5.799], [10.428, 0.563, 9.018], [5.646, 0.677, 16.225], [9.033, 10.407, 9.493], [4.219, 6.012, 6.936], [7.773, 5.666, 8.03], [6.551, 6.678, 6.011], [2.05, 1.614, 11.056], [5.512, 0.471, 10.702], [10.292, 3.69, 9.945], [0.819, 9.331, 6.843], [4.064, 4.198, 13.673], [2.749, 7.837, 8.358], [1.814, 3.294, 6.277], [8.507, 7.865, 9.434], [1.799, 1.683, 12.64], [1.95, 7.245, 17.908], [9.96, 9.081, 11.516], [1.518, 6.37, 11.112], [6.019, 4.172, 6.666], [0.948, 5.666, 8.616], [6.672, 0.199, 11.865], [7.854, 1.347, 11.963], [9.992, 1.498, 7.765], [9.556, 0.647, 13.996], [1.41, 1.772, 5.867], [3.625, 4.22, 10.102], [2.364, 9.515, 6.392], [7.235, 5.285, 6.521], [2.136, 7.367, 12.236], [2.734, 2.941, 10.499], [0.885, 7.476, 10.098], [9.95, 4.08, 11.472], [7.576, 5.784, 12.068], [4.112, 3.984, 8.583], [5.928, 7.349, 8.531], [10.37, 1.303, 6.183], [6.902, 6.376, 10.713], [9.918, 2.939, 12.639], [1.483, 3.366, 7.875], [3.602, 9.09, 13.38], [4.19, 8.597, 10.813], [4.848, 4.383, 11.139], [2.742, 5.553, 10.432], [8.346, 4.826, 5.404], [8.611, 1.309, 20.999], [3.347, 5.29, 22.785], [10.346, 0.038, 22.782], [4.988, 1.344, 20.904], [6.846, 7.817, 22.595], [3.101, 2.267, 18.891], [8.776, 3.775, 20.257], [3.418, 3.477, 20.435], [3.066, 5.122, 19.449], [2.831, 8.977, 19.736], [7.973, 8.653, 14.757], [10.347, 3.816, 24.171], [1.744, 1.159, 20.932], [8.595, 2.522, 24.542], [3.703, 7.36, 15.54], [1.596, 1.152, 23.065], [0.219, 2.912, 15.994], [5.096, 7.774, 24.55], [3.347, 3.814, 24.167], [1.054, 3.78, 20.498], [5.098, 1.151, 23.065], [7.722, 9.404, 17.211], [1.353, 6.64, 20.932], [5.388, 10.154, 18.871], [3.345, 2.563, 22.581], [9.303, 9.972, 15.808], [2.787, 0.12, 17.795], [1.6, 4.962, 24.601], [3.346, 0.036, 22.779], [8.596, 6.408, 23.082], [1.596, 2.522, 24.535], [7.217, 1.965, 18.628], [10.454, 2.014, 20.458], [8.597, 10.218, 24.599], [10.347, 5.292, 22.789], [6.985, 7.401, 20.436], [10.346, 9.071, 24.177], [1.348, 9.24, 18.012], [8.461, 1.179, 16.528], [5.097, 2.52, 24.537], [10.339, 2.567, 22.584], [9.109, 2.945, 17.151], [5.097, 4.961, 24.6], [10.21, 5.19, 20.078], [10.338, 7.818, 22.596], [8.594, 7.775, 24.557], [9.976, 4.846, 17.992], [6.845, 2.565, 22.582], [4.609, 4.731, 16.616], [8.596, 1.155, 23.067], [6.988, 2.716, 20.486], [5.099, 6.403, 23.078], [6.848, 3.814, 24.17], [10.309, 8.365, 16.883], [5.392, 3.886, 20.353], [8.156, 8.946, 20.306], [3.25, 7.012, 20.054], [3.347, 9.07, 24.174], [6.849, 5.29, 22.787], [1.598, 10.217, 24.596], [10.002, 8.339, 20.545], [5.096, 10.217, 24.596], [1.594, 7.775, 24.549], [8.598, 4.963, 24.603], [1.754, 1.809, 17.179], [3.628, 0.356, 19.725], [6.847, 9.069, 24.176], [1.54, 5.518, 16.144], [1.597, 6.404, 23.079], [6.848, 0.037, 22.782], [3.344, 7.815, 22.593], [5.073, 6.863, 20.928], [2.91, 2.412, 15.713], [6.47, 5.084, 13.032], [3.34, 6.212, 16.816], [1.008, 9.764, 12.9], [10.176, 7.045, 19.016], [8.478, 4.636, 11.425], [6.033, 0.048, 13.325], [10.367, 8.411, 14.291], [6.279, 5.675, 17.294], [10.489, 2.135, 18.453], [7.732, 2.662, 14.264], [8.718, 6.476, 21.019], [7.199, 6.376, 18.77], [6.698, 0.331, 17.728], [7.317, 4.113, 16.814], [9.394, 6.353, 15.522], [0.238, 9.841, 19.511], [0.672, 0.149, 16.522], [4.556, 6.856, 18.165], [0.076, 6.438, 17.046], [5.646, 2.872, 15.166], [5.526, 8.996, 14.906], [6.446, 6.806, 15.966], [1.68, 3.508, 14.215]]}, "structure_after_r2SCAN": {"cell_angstrom": [10.5, 10.5, 30.0], "elements": "O Si Si Si O O O Si O O O Si Si O Si O Si Si Si O Si O O Si O O O Si Si O O O O O Si O O Si O O Si O O O O Si O O Si O O O O Si O Si O O O Si Si O O Si O O O O O O O O O O O O O O O Hf O O O Hf O O O Hf O O Hf O Hf O O O O Hf O O O Hf O O Hf O O Hf Hf Hf O O O Hf O Hf O O O O O Hf Hf Hf Hf O O O Hf Hf O O Hf O O O Hf Hf Hf O Hf O O O O O Nb La O O O O Nb O O O O Nb O O O O O Nb La La O La", "tags": "001111000001101110010001101001100011101001111100110101001111100011011110122121111112121212212111211222211221211221212212121221111222122211212221111111111111111111111111", "positions_angstrom": [[3.377, 3.662, 6.075], [4.443, 4.417, 7.059], [7.308, 6.8, 9.167], [4.954, 5.051, 12.578], [8.545, 6.727, 12.692], [0.56, 5.243, 11.852], [4.053, 10.207, 8.523], [3.452, 9.07, 7.52], [10.32, 10.194, 5.888], [0.429, 7.787, 7.171], [9.6, 4.135, 7.386], [3.74, 7.944, 12.163], [4.261, 10.115, 10.174], [0.727, 4.237, 5.431], [9.016, 7.42, 14.078], [2.901, 0.229, 10.8], [8.764, 1.914, 13.272], [1.226, 7.245, 8.52], [0.24, 4.218, 8.505], [4.646, 6.658, 12.553], [5.361, 7.169, 7.003], [0.87, 9.965, 8.343], [9.397, 2.346, 5.397], [8.743, 9.206, 10.539], [0.684, 1.268, 10.242], [4.699, 8.564, 6.616], [7.404, 9.491, 11.438], [9.644, 3.925, 5.799], [10.428, 0.563, 9.018], [5.248, 0.405, 16.2], [9.016, 10.445, 9.505], [4.219, 6.012, 6.936], [7.773, 5.666, 8.03], [6.551, 6.678, 6.011], [2.061, 1.582, 11.042], [5.501, 0.503, 10.736], [10.342, 3.653, 9.931], [0.819, 9.331, 6.843], [4.113, 4.153, 13.607], [2.749, 7.837, 8.358], [1.814, 3.294, 6.277], [8.441, 7.914, 9.52], [1.811, 1.653, 12.619], [1.642, 7.248, 17.585], [10.019, 9.149, 11.482], [1.523, 6.366, 11.09], [6.019, 4.172, 6.666], [0.948, 5.666, 8.616], [6.646, 0.353, 11.938], [7.766, 1.569, 12.009], [9.992, 1.498, 7.765], [9.463, 0.564, 13.874], [1.41, 1.772, 5.867], [3.63, 4.201, 10.099], [2.364, 9.515, 6.392], [7.235, 5.285, 6.521], [2.19, 7.347, 12.192], [2.741, 2.926, 10.508], [0.87, 7.469, 10.092], [9.957, 4.067, 11.428], [7.573, 5.701, 11.939], [4.112, 3.984, 8.583], [5.928, 7.349, 8.531], [10.37, 1.303, 6.183], [6.839, 6.291, 10.635], [9.962, 2.946, 12.603], [1.483, 3.366, 7.875], [3.688, 9.099, 13.25], [4.248, 8.571, 10.735], [4.871, 4.354, 11.105], [2.742, 5.529, 10.423], [8.346, 4.826, 5.404], [8.17, 1.27, 20.545], [2.892, 5.238, 22.351], [9.891, -0.013, 22.348], [4.566, 1.3, 20.535], [6.391, 7.765, 22.16], [2.748, 2.237, 18.554], [8.375, 3.725, 19.837], [2.963, 3.507, 20.038], [2.66, 5.129, 18.969], [2.31, 8.945, 19.492], [7.947, 8.587, 14.438], [9.892, 3.764, 23.736], [1.309, 1.091, 20.498], [8.14, 2.47, 24.108], [3.546, 7.27, 15.267], [1.142, 1.1, 22.63], [0.189, 2.834, 15.555], [4.641, 7.722, 24.116], [2.892, 3.762, 23.733], [0.646, 3.735, 20.102], [4.643, 1.099, 22.63], [7.303, 9.225, 16.839], [0.942, 6.523, 20.55], [5.029, 9.779, 18.815], [2.89, 2.511, 22.147], [9.02, 9.924, 15.654], [2.51, 0.044, 17.542], [1.145, 4.91, 24.167], [2.892, -0.016, 22.344], [8.142, 6.356, 22.647], [1.141, 2.47, 24.101], [6.449, 1.838, 18.336], [10.012, 1.966, 19.971], [8.142, 10.166, 24.164], [9.892, 5.24, 22.355], [6.46, 7.43, 19.976], [9.891, 9.019, 23.743], [1.008, 9.211, 17.725], [8.196, 1.034, 16.538], [4.642, 2.469, 24.102], [9.884, 2.515, 22.149], [8.912, 2.903, 16.469], [4.642, 4.909, 24.166], [9.788, 5.142, 19.714], [9.883, 7.766, 22.161], [8.139, 7.723, 24.122], [9.675, 4.778, 17.589], [6.39, 2.513, 22.148], [4.363, 4.667, 16.425], [8.141, 1.103, 22.633], [6.55, 2.733, 20.082], [4.644, 6.351, 22.644], [6.393, 3.762, 23.735], [9.973, 8.318, 16.612], [4.936, 3.882, 20.011], [7.677, 8.957, 19.777], [2.802, 6.997, 19.718], [2.892, 9.018, 23.739], [6.394, 5.238, 22.352], [1.143, 10.165, 24.161], [9.496, 8.331, 20.125], [4.641, 10.165, 24.162], [1.139, 7.723, 24.114], [8.143, 4.911, 24.168], [1.534, 1.747, 16.852], [3.175, 0.304, 19.493], [6.392, 9.017, 23.742], [1.36, 5.454, 15.894], [1.142, 6.352, 22.644], [6.393, -0.015, 22.348], [2.889, 7.763, 22.159], [4.622, 6.771, 20.556], [2.885, 2.314, 15.491], [6.529, 5.022, 12.97], [3.13, 6.203, 16.604], [1.056, 9.737, 12.965], [9.825, 6.992, 18.662], [8.468, 4.551, 11.294], [6.005, 0.334, 13.422], [10.425, 8.184, 14.085], [6.06, 5.52, 16.95], [10.222, 2.144, 17.985], [8.028, 2.714, 14.472], [8.242, 6.51, 20.593], [6.854, 6.223, 18.476], [6.307, 0.054, 17.699], [7.048, 3.952, 16.54], [9.194, 6.224, 15.225], [-0.25, 9.843, 19.109], [0.47, 0.061, 16.178], [4.262, 6.964, 17.908], [-0.147, 6.372, 16.745], [5.364, 2.521, 15.103], [5.51, 8.854, 14.826], [6.287, 6.656, 15.626], [1.718, 3.608, 14.015]]}, "run_times": ["melt and quench of 2 cells with the learned potential PET-MAD, 64 runs (168 atoms): 2,417 to 5,120 s each on 4 vCPUs (AMD EPYC, Intel Xeon).", "r²SCAN relaxation, 127 runs (168 atoms): 125 to 1,059 s each on 16 vCPUs (AMD EPYC, Intel Xeon).", "HSE06 single point, 4 runs (168 atoms): 414 to 1,059 s each on 16 vCPUs (AMD EPYC, Intel Xeon)."]}